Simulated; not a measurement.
{"formula": "BaZnTi2O6", "space_group": "C2/c", "property": "band gap under pressure", "method": {"name": "r²SCAN, from cells of slightly less and more volume with the shape and atoms relaxed, at 0 K", "program": "dft", "known_error": "In our tests of r²SCAN on nine mostly stiff crystals without moments, the gap's dE/d ln V was on average 1.0 eV from the measured one and its dE/dP 7 meV per GPa, though a soft crystal's error per GPa can be many times that."}, "notes": ["The remaining notes are on the crystal's structure and ground state.", "In a wide-gap oxide of Ti, V, Nb, Ta, Mo or W, the gap in r²SCAN is typically 0 to 15% below the measured edge of absorption, by our tests."], "caution": "Some of these results are doubtful; see the notes after them.", "structure": {"cell": {"a": 9.165, "b": 11.567, "c": 6.374, "beta": 114.13}, "sites": [["Ba", "4e", 0, 0.1096, 0.25], ["Zn", "4e", 0, 0.7934, 0.25], ["Ti", "8f", 0.1414, 0.4229, 0.1614], ["O", "8f", 0.0849, 0.2821, 0.0435], ["O", "8f", 0.12, 0.4609, 0.4462], ["O", "8f", 0.1427, 0.0881, 0.7056]], "relaxed_in": "r²SCAN", "starting_structure": "a calculated one from the Alexandria database"}, "values": {"gap_slope_with_pressure_meV_per_GPa": -5.2, "gap_slope_with_log_volume_eV": 0.48, "least_direct_gap_slope_with_log_volume_eV": 0.53, "hydrostatic_bulk_modulus_GPa": 92.5}, "ground_state": {"method": "r²SCAN", "program": "dft", "energy_above_hull_meV_per_atom": 78, "band_gap_eV": 3.62, "magnetic_order": "none"}, "notes_on_the_results": {"notes": ["With 2% less and more volume (steps of 0.02 in ln V), and the shape and atoms relaxed, the pressure changes by +1.90 and −1.80 GPa, which is a bulk modulus of 92.5 GPa. Each 1% of volume changes a by 0.41%, b by 0.38% and c by 0.14%, and the angles too.", "The r²SCAN gap changes by −9 meV when squeezed and by +11 meV when stretched, so dE/d ln V is 0.48 eV and dE/dP is −5.2 meV per GPa.", "The least direct gap changes by −10 meV when squeezed and by +11 meV when stretched, so its dE/d ln V is 0.53 eV and its dE/dP is −5.7 meV per GPa.", "Its elastic constants didn't settle whether the structure is mechanically stable, and these results are for it with its symmetry kept.", "A slope of under 1 eV in the volume is within the method's error, so even its sign is unsure."]}, "run_times": {"this_property": ["r²SCAN relaxation in a fixed cell, 9 runs (20 atoms, 150 k-points): from 17 s (2 steps) to 33 s (6 steps) on 16 vCPUs (AMD EPYC), summing to 3.7 min.", "r²SCAN single point with band energies, 3 runs (20 atoms, 36 k-points, bands at 49 k-points): 10 s each on 16 vCPUs (AMD EPYC), summing to 30 s.", "Together these used 67 vCPU-minutes."]}}